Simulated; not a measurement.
{"material": "ZrO2 with Al on 12.5% of the cation sites, Ge on 6.25% of the cation sites and compensating vacancies on 3.12% of the O sites, stress-free", "series": ["Fluorite oxides with 4 Al on cation sites, 2 Ge on cation sites and 2 anion vacancies, in a cell of 32 formula units, stress-free: the host changes", "ZrO2 with 4 Al on cation sites, 2 X on cation sites and 2 anion vacancies, in a cell of 32 formula units, stress-free: the element X changes", "ZrO2 with 2n Al on cation sites, n Ge on cation sites and n anion vacancies, in a cell of 32 formula units, stress-free: the number n changes", "ZrO2 with 4 X on cation sites, 2 Ge on cation sites and 2 anion vacancies, in a cell of 32 formula units, stress-free: the element X changes"], "method": "Plane-wave PAW DFT in our DFT code, with static nuclei, in a neutral periodic cell of 32 formula units, Zr26Al4Ge2O62. Structures were searched with the learned potential PET-MAD, which also proposed the steps, and relaxed on r²SCAN+rVV10's forces at the k-point (¼, ¼, ¼). Values in r²SCAN, PBEsol and LDA are each relaxed again in that functional, on its own lattice, and HSE06's are single points on the r²SCAN+rVV10 structures. Energies, gaps and charges are taken on four k-points that include Γ, after a search for lower electronic states, which also tries spin in the main method, and in the others if the gap is narrow. A gap is between the last filled and the first empty level there, a defect's included. The smooth cutoff is centred at 570 eV, or 510 eV in HSE06. The cell's edges are free and its angles held. The polar phase's long axis is a, its polar and spacer layers alternate along b, and its polar axis is c. Space groups are those of the pure oxides. The starting state was tested for a plateau by relaxing its atoms further, towards 0.001 eV/Å, and then its cell if they moved, and any fall of over 0.5 meV per formula unit was kept. The reversed states and any minimum on a route weren't tested so. The cations are in one fixed quasi-random arrangement. Coordinations are Hoppe's effective ones, with their weighted bond lengths. The dopants' and vacancies' sites aren't searched again in the reversed state, so it can differ in energy. Uniform reversal is a climbing elastic band on which the rows of anions along c are held in step, as is the ions' net shift along a and b. The atoms are otherwise free. A barrier is its top over the starting state. That top wasn't tested for a second unstable direction, so a lower way may lie beside it. The polarisation is half the charge that a reversal moves along c, by Berry phases. Those phases, and the images' and the reversed state's energies, are at (¼, ¼, ¼). The steepest slope is the field along c at which the band's own path would run downhill throughout. Nothing is relaxed in a field, so it only estimates the intrinsic coercive field. Real films switch by nuclei and moving walls, at lower fields.", "known_errors": ["The checks against measurements give mean differences, for r²SCAN+rVV10 unless another method is named. Our marks were set beforehand. A value's is in brackets, and changes between compositions or stresses have to be within 50% of their size, with 80% going the right way.", "The polarisation by the tetragonal route, against spontaneous ones inferred from Y-doped HfO2 films: 12% off on 3 values (mark 20%). This met our marks.", "That polarisation, against √3 times the remanent one of (111) HfO2 films with Ce, Y or Zr: 2.1 times as large on 5 values (mark 20%); the changes are 46% off; 2 of 2 go the right way. This missed our marks. A remanent value counts only the part of a film that is polar and switches.", "The steepest slope of a uniform reversal's energy against its polarisation, on the route where it's least, against the coercive fields along c of (111) HfO2 films with Ce, Y or Zr: 7.7 times as large on 5 values (mark 50%). This missed our marks. Films switch by nuclei and moving walls.", "Barriers have no measured values. Other dopants weren't checked, nor the effects of vacancies or strain.", "VASP's r²SCAN+rVV10 differs by 4% on 22 barriers (of 74 meV per formula unit on average).", "In undoped crystals, on 24 barriers (of 106 meV per formula unit on average), the differences from the RPA are 5% for r²SCAN+rVV10, 7% for r²SCAN, 5% for PBEsol, 9% for LDA and 12% for HSE06.", "The free path is searched twice, the second time harder, and the lower sound one is kept. ", "Our DFT code warns that the Berry phases' mesh is coarse, but 2×2×4 k-points changed 15 polarisations by 0.3% at most.", "Another quasi-random arrangement of the dopants changed 48 uniform barriers by 11% on average, and 37 meV per formula unit at most."], "doubts": ["Some of these results are doubtful; see the notes after them."], "starting_state": {"r²SCAN+rVV10": {"a_b_c_A": [5.276, 5.014, 5.049], "volume_per_cation_site_A3": 33.39, "by_element": {"Al": {"coordination": 4.8, "bond_A": 1.87, "bader_charge_e": 2.59}, "Zr": {"coordination": 6.1, "bond_A": 2.115, "bader_charge_e": 2.68}, "Ge": {"coordination": 5.3, "bond_A": 1.896, "bader_charge_e": 2.52}, "O": {"coordination": 2.9, "bond_A": 2.059, "bader_charge_e": -1.37}}, "mean_anion_shifts_from_fluorite_A": {"tetragonal_along_a": 0.387, "polar_along_c": 0.145, "antipolar_along_c": 0.308}}, "gap_eV": {"r²SCAN+rVV10": 4.15, "HSE06": 5.24}}, "uniform_reversal": {"by the tetragonal structure": {"motion": "The threefold oxygens go back through their fluorite sites, and the same layers end polar.", "no_band_to_a_reversed_state": "In r²SCAN+rVV10 the reversed state relaxed to a structure nearer to the tetragonal phase. It ended 0.38 Å rms from the pure tetragonal phase, with 3 atoms over 0.7 Å from its sites, and 17% of the way to the antipolar phase.", "r²SCAN+rVV10": {"tetragonal_minimum": "a distorted one, in which only 51% of the Hf and Zr that could have eight bonds keep them", "anions'_mean_travel_against_the_cations_A": 0.198, "effective_charge_of_an_anion_over_that_travel_e": -1.94, "images": {"charge_switched_uC_per_cm2": [0.0, 3.5, 8.9, 15.5, 21.1, 28.3, 32.8, 35.3, 36.2, 35.6], "energy_meV_per_formula_unit": [0.0, 5.8, 15.0, 16.5, 13.6, -3.4, -20.4, -36.0, -49.2, -55.1], "largest_force_left_eV_per_A": 0.07}}, "top": {"r²SCAN+rVV10": {"a_b_c_A": [5.238, 5.046, 5.036], "volume_per_cation_site_A3": 33.28, "by_element": {"Al": {"coordination": 4.2, "bond_A": 1.837, "bader_charge_e": 2.58}, "Zr": {"coordination": 6.1, "bond_A": 2.116, "bader_charge_e": 2.68}, "Ge": {"coordination": 4.7, "bond_A": 1.858, "bader_charge_e": 2.51}, "O": {"coordination": 2.8, "bond_A": 2.046, "bader_charge_e": -1.37}}, "mean_anion_shifts_from_fluorite_A": {"tetragonal_along_a": 0.344, "polar_along_c": 0.057, "antipolar_along_c": 0.182}}, "gap_eV": {"r²SCAN+rVV10": 3.89, "HSE06": 4.97}}}, "with the layers changing roles": {"motion": "The spacer layers turn polar as the polar ones turn into spacers. Halfway is the Pbcn structure, or the tetragonal one where the antipolar shift vanishes.", "no_band_to_a_reversed_state": "In r²SCAN+rVV10 the reversed state relaxed to a structure nearer to the tetragonal phase. It ended 0.38 Å rms from the pure tetragonal phase, with 1 atom over 0.7 Å from its sites, and 23% of the way to the polar phase."}, "across the cation planes": {"motion": "The threefold oxygens go on through a plane of cations, by the Pbcm structure. That moves charge the opposite way to the other two routes.", "no_band_to_a_reversed_state": "In r²SCAN+rVV10 the reversed state relaxed to a structure nearer to the tetragonal phase. It ended 0.37 Å rms from the pure tetragonal phase, with 2 atoms over 0.7 Å from its sites, and 14% of the way to the monoclinic phase."}}, "notes_on_the_results": {"doubts": ["The cell that is listed as the polar phase is strongly distorted, and lies 25% of the way to the monoclinic phase. The other energies count from it."]}, "run_times": ["tighter r²SCAN+rVV10 relaxations of the phases in our DFT code, 10 runs (94 atoms): 49 to 641 s each on 8 vCPUs (AMD EPYC, Intel Xeon).", "one route's r²SCAN+rVV10 relaxations and elastic bands in our DFT code, with starts and steps from PET-MAD, 3 runs (94 atoms): 404 to 1,124 s each on 8 vCPUs (Intel Xeon).", "r²SCAN+rVV10 single points in our DFT code, with a search for lower electronic states and Bader charges (94 atoms): 1,986 s on 8 vCPUs (Intel Xeon).", "the phases, bands and saddle relaxed again in r²SCAN, in our DFT code, with steps from PET-MAD (94 atoms): 497 s on 8 vCPUs (Intel Xeon).", "tighter r²SCAN relaxations of the phases in our DFT code (94 atoms): 456 s on 8 vCPUs (Intel Xeon).", "r²SCAN single points in our DFT code, with a search for lower electronic states (94 atoms): 369 s on 8 vCPUs (Intel Xeon).", "the phases, bands and saddle relaxed again in PBEsol, in our DFT code, with steps from PET-MAD (94 atoms): 162 s on 8 vCPUs (Intel Xeon).", "tighter PBEsol relaxations of the phases in our DFT code (94 atoms): 155 s on 8 vCPUs (Intel Xeon).", "PBEsol single points in our DFT code, with a search for lower electronic states (94 atoms): 129 s on 8 vCPUs (Intel Xeon).", "the phases, bands and saddle relaxed again in LDA, in our DFT code, with steps from PET-MAD (94 atoms): 423 s on 8 vCPUs (Intel Xeon).", "tighter LDA relaxations of the phases in our DFT code (94 atoms): 315 s on 8 vCPUs (Intel Xeon).", "LDA single points in our DFT code, with a search for lower electronic states (94 atoms): 85 s on 8 vCPUs (Intel Xeon).", "HSE06 single points in our DFT code, with a search for lower electronic states (94 atoms): 1,216 s on 16 vCPUs (Intel Xeon).", "r²SCAN+rVV10 single points in our DFT code, with a search for lower electronic states and Berry phases (94 atoms): 998 s on 8 vCPUs (Intel Xeon)."]}